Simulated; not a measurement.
{"formula": "La2Ag3Ga", "space_group": "Pmm2", "property": "surface energy and work function", "of": {"face": "(0 1 0)", "termination": "half a plane of LaAg2, with LaAgGa at 2.35 Å beneath it as cut"}, "method": {"name": "r²SCAN on a slab", "program": "dft", "known_error": "In our r²SCAN tests, work functions were 0.2 eV too low on average and up to 0.7 (37 faces of 16 crystals), and five elements' mean surface energies within 21% of measurement; compounds' are untested."}, "notes": ["The surface stress is rough: in our test on one face of a metal, it went from 0.8 to 1.9 N/m with the mesh and the thickness.", "The cut leaves half of one plane on each side, and a face that ends in a whole plane can have very different values.", "The cut breaks 25.7 La–Ag (3.27 to 3.32 Å), 6.4 La–Ga (3.30 Å), 3.2 Ag–Ag (2.79 Å) and 3.2 Ag–Ga (2.68 Å) bonds per nm², for the two new faces together.", "The slab is bare and stoichiometric. A learned potential (PET-OMat) chose its cut and starting positions, from which r²SCAN relaxed it. A reconstruction may have been missed, and no other thickness was tried."], "structure": {"cell": {"a": 3.733, "b": 4.691, "c": 8.334}, "sites": [["La", "1a", 0, 0, 0], ["La", "1b", 0, 0.5, 0.4938], ["Ag", "1c", 0.5, 0, 0.3229], ["Ag", "1c", 0.5, 0, 0.659], ["Ag", "1d", 0.5, 0.5, 0.8402], ["Ga", "1d", 0.5, 0.5, 0.1669]], "relaxed_in": "r²SCAN", "starting_structure": "a calculated one from the Alexandria database", "slab": {"atoms": 36, "thickness_A": 14.1, "surface_cell": {"a": 3.73, "b": 16.67, "gamma": 90.0}}}, "values": {"surface_energy_J_per_m2": 1.18, "work_function_eV": 3.02, "tensile_surface_stress_averaged_over_directions_N_per_m": 0.6, "outer_atoms_move_out_from_slab_middle_A": {"La": -0.33, "Ag": {"least": -0.21, "greatest": -0.02}}}, "ground_state": {"method": "r²SCAN", "program": "dft", "energy_above_hull_meV_per_atom": 23, "magnetic_order": "none"}, "notes_on_the_results": {"notes": ["Another cut of this face gives 1.1 J/m², as the mean of its two sides."]}, "run_times": {"this_property": ["The learned potential PET-OMat, first guess at the structure, which DFT may not use (6 atoms): 8 s on 4 vCPUs (Intel Xeon).", "The learned potential PET-OMat, screening and relaxations of candidate slabs, 3 runs (at most 112 atoms): from 40 s (1 face) to 2.7 min (12 faces) on 16 vCPUs, summing to 4.0 min.", "r²SCAN relaxation in a fixed cell, 5 runs (cell with vacuum): from 26 s (18 atoms, 50 k-points, 4 steps) to 2.2 min (30 atoms, 28 k-points, 6 steps) on 16 vCPUs, summing to 6.1 min.", "r²SCAN single point, 9 runs: from 15 s (6 atoms, 1,440 k-points) to 1.9 min (36 atoms, 60 k-points, cell with vacuum) on 16 vCPUs, summing to 6.4 min.", "Together these used 4.4 vCPU-hours.", "These runs were for 5 cuts of its faces together."]}}